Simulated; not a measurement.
{"formula": "Sr2ZrMoO6", "space_group": "P2_1/c", "property": "electric field gradients and quadrupole couplings", "method": {"name": "r²SCAN+U (U = 2.7 eV on Mo)", "program": "dft", "known_error": "In our tests on 74 crystals, none a known magnet or with a U, 83 quadrupole couplings lay typically 10% from the measured ones, but small ones can be far off, and in four salts with nearly degenerate d orbitals Fe's Mössbauer splittings were mostly 1.6 to 3 times too large."}, "notes": ["The gradients are for atoms at rest. Vzz is the tensor's principal value of largest size. A coupling is the size of eQVzz/h, for the isotope's tabulated quadrupole moment Q (Stone, IAEA, INDC(NDS)-0833, 2021). A site's number counts its element's sites in the structure's order.", "The remaining notes are on the crystal's structure and ground state.", "The gap in r²SCAN+U may be too narrow, but a U on Mo or W can also open a gap in a crystal that is really a metal.", "r²SCAN+U can choose the wrong magnetic order, or give one to a crystal that really has none."], "caution": "The crystal's structure or ground state is in some doubt; see the notes after the results.", "structure": {"cell": {"a": 5.769, "b": 5.763, "c": 9.897, "beta": 125.54}, "sites": [["Sr", "4e", 0.2432, 0.0235, 0.7498], ["Zr", "2a", 0, 0, 0], ["Mo", "2d", 0.5, 0, 0.5], ["O", "4e", 0.1847, 0.2245, 0.4633], ["O", "4e", 0.2477, 0.7294, 0.4656], ["O", "4e", 0.3216, 0.0115, 0.2553]], "relaxed_in": "r²SCAN+U (U = 2.7 eV on Mo)", "starting_structure": "a calculated one from the Alexandria database"}, "values": {"sites": {"Sr": {"Vzz_1e21_V_per_m2": -3.71, "asymmetry": 0.62, "isotope": "87Sr", "quadrupole_coupling_size_MHz": 27.3, "highest_NQR_line_MHz": 4.41}, "Zr": {"Vzz_1e21_V_per_m2": -5.29, "asymmetry": 0.49, "isotope": "91Zr", "quadrupole_coupling_size_MHz": 22.5, "highest_NQR_line_MHz": 6.48}, "Mo": {"Vzz_1e21_V_per_m2": -11.9, "asymmetry": 0.14, "isotope": "95Mo", "quadrupole_coupling_size_MHz": 6.31, "highest_NQR_line_MHz": 1.89}, "O1": {"Vzz_1e21_V_per_m2": 2.39, "asymmetry": 0.62, "Vzz_axis": "towards a neighbouring Mo", "isotope": "17O", "quadrupole_coupling_size_MHz": 1.48, "highest_NQR_line_MHz": 0.417}, "O2": {"Vzz_1e21_V_per_m2": -2.42, "asymmetry": 0.76, "isotope": "17O", "quadrupole_coupling_size_MHz": 1.5, "highest_NQR_line_MHz": 0.412}, "O3": {"Vzz_1e21_V_per_m2": -2.07, "asymmetry": 0.66, "Vzz_axis": "at 89° to its shortest bond (to Mo)", "isotope": "17O", "quadrupole_coupling_size_MHz": 1.28, "highest_NQR_line_MHz": 0.359}}}, "ground_state": {"method": "r²SCAN+U", "program": "dft", "energy_above_hull_meV_per_atom": 4, "magnetic_order": "antiferromagnetic"}, "notes_on_the_results": {"notes": ["By Löwdin's projections, O1's p orbital along the axis of Vzz holds 1.62 electrons, and the two across it 1.70 each on average; O2's p orbital along the axis of Vzz holds 1.71 electrons, and the two across it 1.64 each on average; O3's p orbital along the axis of Vzz holds 1.70 electrons, and the two across it 1.64 each on average. These counts move charge from anions to cations, so they compare only between sites with like neighbours, and to about 0.03 electron. In our tests an imbalance of under 0.2 electron followed the gradient poorly.", "The gradients are those of the magnetic state, whose order, uneven filling of the orbitals or slight distortion can give a site a gradient or an asymmetry that the structure's symmetry forbids. Where it makes a site's atoms differ, the largest is given. Vzz runs from −2.07 to −1.97 at O3. An NQR line leaves out the hyperfine field of that order, which would split it.", "The remaining notes are on the crystal's structure and ground state.", "The electrons with a U may settle in several states, and this is the lowest that a search found in this cell."]}, "run_times": {"this_property": ["r²SCAN+U single point with electric field gradients (40 atoms, 75 k-points, spin-polarised): 53 s on 16 vCPUs (Intel Xeon).", "r²SCAN+U single point (40 atoms, 75 k-points, spin-polarised): 1.9 min on 16 vCPUs (Intel Xeon).", "Together these used 44 vCPU-minutes."]}}